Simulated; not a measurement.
{"series": "Ions by the loss of Cl from TiHₙCl2, in the gas", "what_changes": "the number of H ligands, n", "about": "These values are gathered from the members' own records, and the series may have further members that aren't given here. A pair of members is compared in the methods that have both. The methods disagree on it if two put it in opposite orders, each by more than any stated margin, and it's otherwise too close to tell if one is within that margin. Signs are counted likewise. A percentage is null where the mean size is within the margin. Agreement between methods doesn't show that they're right.", "quantities": [{"quantity": "the threshold at 0 K of dissociative attachment, with the electron on what is lost, in eV", "methods_and_checks": ["A threshold is the least energy that an electron has to bring for the parts at rest, with no barrier or resonance calculated, and a negative one means that the step gives out energy. Single points in PySCF, in a triple-zeta basis with diffuse functions (quadruple zeta for CCSD(T)), on ωB97X-D3(BJ) structures, with a shared spin–orbit shift and, unless the value is vertical, zero-point energy. A member may never have been made. Each ion has the lowest form that any start reached. Other isomers weren't searched for, and may lie lower. Thresholds of attachment aren't checked against measurements."], "members": [{"member": "e⁻ + TiHCl2 → TiHCl + Cl⁻", "ωB97M-V": 0.99, "PBE0-D3(BJ)": 1.1, "r²SCAN-D4": 1.23, "B2GP-PLYP-D3(BJ)": 1.15, "CCSD(T)": 1.25}, {"member": "e⁻ + TiH2Cl2 → TiH2Cl + Cl⁻", "ωB97M-V": 0.63, "PBE0-D3(BJ)": 0.79, "r²SCAN-D4": 1.05, "B2GP-PLYP-D3(BJ)": 0.92, "CCSD(T)": 0.95}], "agreement": {"margin": 0.05, "all methods": {"on_each_member's_sign": {"agree": 2, "disagree": 0}, "on_each_pair's_order": {"agree": 1, "disagree": 0}}, "PBE0-D3(BJ) against ωB97M-V": {"on_each_member's_sign": {"agree": 2, "disagree": 0}, "on_each_pair's_order": {"agree": 1, "disagree": 0}, "mean_difference": 0.135, "mean_absolute_difference_as_percent_of_the_mean_size": 16.7, "mean_absolute_difference_in_changes_between_members_as_percent_of_their_mean_size": 13.9}, "r²SCAN-D4 against ωB97M-V": {"on_each_member's_sign": {"agree": 2, "disagree": 0}, "on_each_pair's_order": {"agree": 1, "disagree": 0}, "mean_difference": 0.33, "mean_absolute_difference_as_percent_of_the_mean_size": 40.7, "mean_absolute_difference_in_changes_between_members_as_percent_of_their_mean_size": 50.0}, "B2GP-PLYP-D3(BJ) against ωB97M-V": {"on_each_member's_sign": {"agree": 2, "disagree": 0}, "on_each_pair's_order": {"agree": 1, "disagree": 0}, "mean_difference": 0.225, "mean_absolute_difference_as_percent_of_the_mean_size": 27.8, "mean_absolute_difference_in_changes_between_members_as_percent_of_their_mean_size": 36.1}, "CCSD(T) against ωB97M-V": {"on_each_member's_sign": {"agree": 2, "disagree": 0}, "on_each_pair's_order": {"agree": 1, "disagree": 0}, "mean_difference": 0.29, "mean_absolute_difference_as_percent_of_the_mean_size": 35.8, "mean_absolute_difference_in_changes_between_members_as_percent_of_their_mean_size": 16.7}}}, {"quantity": "the threshold at 0 K of dissociative ionisation, in eV", "methods_and_checks": ["A threshold is the least energy that an electron has to bring for the parts at rest, with no barrier or resonance calculated, and a negative one means that the step gives out energy. Single points in PySCF, in a triple-zeta basis with diffuse functions (quadruple zeta for CCSD(T)), on ωB97X-D3(BJ) structures, with a shared spin–orbit shift and, unless the value is vertical, zero-point energy. A member may never have been made. Each ion has the lowest form that any start reached. Other isomers weren't searched for, and may lie lower. The check that follows covers only the members that are marked as within it. On 16 measured thresholds of dissociative ionisation (of halomethanes, three hydrides and three carbonyls), ωB97M-V is off by a mean of 0.25 eV (2.1%), which passes the limit of 3% that was set beforehand, as do its trends."], "members": [{"member": "e⁻ + TiHCl2 → TiHCl⁺ + Cl + 2 e⁻", "ωB97M-V": 12.39, "PBE0-D3(BJ)": 12.41, "r²SCAN-D4": 12.53, "B2GP-PLYP-D3(BJ)": 12.47, "CCSD(T)": 12.55}, {"member": "e⁻ + TiH2Cl2 → TiH2Cl⁺ (rearranged) + Cl + 2 e⁻", "note": "TiH2Cl⁺ has 1 new H–H contact at a bonding distance (0.77 Å). So this value isn't comparable with an intact ion's. ωB97M-V is 0.45 eV from CCSD(T) for this value, so the main value is unsure. CCSD(T) is unsure, since its triples move it by 0.69 eV for this value.", "ωB97M-V": 11.62, "PBE0-D3(BJ)": 11.68, "r²SCAN-D4": 12.13, "B2GP-PLYP-D3(BJ)": 11.8, "CCSD(T)": 12.07}], "agreement": {"margin": 0.05, "all methods": {"on_each_member's_sign": {"agree": 2, "disagree": 0}, "on_each_pair's_order": {"agree": 1, "disagree": 0}}, "PBE0-D3(BJ) against ωB97M-V": {"on_each_member's_sign": {"agree": 2, "disagree": 0}, "on_each_pair's_order": {"agree": 1, "disagree": 0}, "mean_difference": 0.04, "mean_absolute_difference_as_percent_of_the_mean_size": 0.3, "mean_absolute_difference_in_changes_between_members_as_percent_of_their_mean_size": 5.2}, "r²SCAN-D4 against ωB97M-V": {"on_each_member's_sign": {"agree": 2, "disagree": 0}, "on_each_pair's_order": {"agree": 1, "disagree": 0}, "mean_difference": 0.325, "mean_absolute_difference_as_percent_of_the_mean_size": 2.7, "mean_absolute_difference_in_changes_between_members_as_percent_of_their_mean_size": 48.1}, "B2GP-PLYP-D3(BJ) against ωB97M-V": {"on_each_member's_sign": {"agree": 2, "disagree": 0}, "on_each_pair's_order": {"agree": 1, "disagree": 0}, "mean_difference": 0.13, "mean_absolute_difference_as_percent_of_the_mean_size": 1.1, "mean_absolute_difference_in_changes_between_members_as_percent_of_their_mean_size": 13.0}, "CCSD(T) against ωB97M-V": {"on_each_member's_sign": {"agree": 2, "disagree": 0}, "on_each_pair's_order": {"agree": 1, "disagree": 0}, "mean_difference": 0.305, "mean_absolute_difference_as_percent_of_the_mean_size": 2.5, "mean_absolute_difference_in_changes_between_members_as_percent_of_their_mean_size": 37.7}}}, {"quantity": "the threshold at 0 K of dissociative attachment, with the electron on what remains, in eV", "methods_and_checks": ["A threshold is the least energy that an electron has to bring for the parts at rest, with no barrier or resonance calculated, and a negative one means that the step gives out energy. Single points in PySCF, in a triple-zeta basis with diffuse functions (quadruple zeta for CCSD(T)), on ωB97X-D3(BJ) structures, with a shared spin–orbit shift and, unless the value is vertical, zero-point energy. A member may never have been made. Each ion has the lowest form that any start reached. Other isomers weren't searched for, and may lie lower. Thresholds of attachment aren't checked against measurements."], "members": [{"member": "e⁻ + TiHCl2 → TiHCl⁻ + Cl", "note": "The methods disagree on the spin of TiHCl⁻: the doublet is lower in ωB97M-V, by up to 0.10 eV. The relaxed TiHCl⁻ is taken as the quartet in every method.", "ωB97M-V": 3.67, "PBE0-D3(BJ)": 3.6, "r²SCAN-D4": 3.72, "B2GP-PLYP-D3(BJ)": 3.82, "CCSD(T)": 3.91}, {"member": "e⁻ + TiH2Cl2 → TiH2Cl⁻ + Cl", "note": "ωB97M-V is 0.41 eV from CCSD(T) for this value, so the main value is unsure. CCSD(T) is unsure, since its triples move it by 0.62 eV for this value.", "ωB97M-V": 2.61, "PBE0-D3(BJ)": 2.75, "r²SCAN-D4": 3.12, "B2GP-PLYP-D3(BJ)": 2.95, "CCSD(T)": 3.01}], "agreement": {"margin": 0.05, "all methods": {"on_each_member's_sign": {"agree": 2, "disagree": 0}, "on_each_pair's_order": {"agree": 1, "disagree": 0}}, "PBE0-D3(BJ) against ωB97M-V": {"on_each_member's_sign": {"agree": 2, "disagree": 0}, "on_each_pair's_order": {"agree": 1, "disagree": 0}, "mean_difference": 0.035, "mean_absolute_difference_as_percent_of_the_mean_size": 3.3, "mean_absolute_difference_in_changes_between_members_as_percent_of_their_mean_size": 19.8}, "r²SCAN-D4 against ωB97M-V": {"on_each_member's_sign": {"agree": 2, "disagree": 0}, "on_each_pair's_order": {"agree": 1, "disagree": 0}, "mean_difference": 0.28, "mean_absolute_difference_as_percent_of_the_mean_size": 8.9, "mean_absolute_difference_in_changes_between_members_as_percent_of_their_mean_size": 43.4}, "B2GP-PLYP-D3(BJ) against ωB97M-V": {"on_each_member's_sign": {"agree": 2, "disagree": 0}, "on_each_pair's_order": {"agree": 1, "disagree": 0}, "mean_difference": 0.245, "mean_absolute_difference_as_percent_of_the_mean_size": 7.8, "mean_absolute_difference_in_changes_between_members_as_percent_of_their_mean_size": 17.9}, "CCSD(T) against ωB97M-V": {"on_each_member's_sign": {"agree": 2, "disagree": 0}, "on_each_pair's_order": {"agree": 1, "disagree": 0}, "mean_difference": 0.32, "mean_absolute_difference_as_percent_of_the_mean_size": 10.2, "mean_absolute_difference_in_changes_between_members_as_percent_of_their_mean_size": 15.1}}}]}